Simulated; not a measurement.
{"formula": "SrFeGa3", "space_group": "Pm-3m", "property": "relaxed structure and formation energy", "method": {"name": "r²SCAN", "program": "dft", "known_error": "On magnetic metals in our tests, it missed measured formation enthalpies by 0.08 eV per atom and volumes by 2% on average. Its competing phases and elements may have used any of our builds. Put on one zero, their energies agreed within 0.13 meV per atom in nine of ten, but about one magnetic run in fifty ended in another state."}, "notes": ["A learned potential took the relaxation's first steps, and DFT finished it. No distortion of lower symmetry was looked for, except any that an order of spins or orbitals brings, so the crystal may be unstable against one.", "The hull is built from a list of measured and predicted phases of these elements, in the same method. Most of those were relaxed by a learned potential and then loosely by DFT, which in a few left the potential's cell as it was.", "In our tests the cohesive energies of 22 transition metals missed by 0.4 eV per atom on average, and a compound carries its elements' errors in proportion.", "The states at the Fermi level are averaged over about 0.1 eV.", "Our list of phases has no other structure of this formula, so none was compared.", "r²SCAN puts the magnetic metals Cr, Fe and Co too low in energy beside many of their compounds, so one that has been made can seem unstable, most of all where that element is among its competing phases. In our tests, the formation energies of CoSb, Co₂P, Zr₂Co, HfCo₂, FeGe, FeSi and Cr₃Si lay about 0.1 to 0.2 eV per atom above measured ones, but those of Pt's alloys with Cr or Fe (CrPt₃, FePt, FePt₃ and Fe₃Pt) lay about as far below.", "r²SCAN can give a metal moments that are too large, or that the real one lacks, and can choose the wrong order."], "structure": {"cell": {"a": 4.655}, "sites": [["Sr", "1a", 0, 0, 0], ["Fe", "1b", 0.5, 0.5, 0.5], ["Ga", "3c", 0, 0.5, 0.5]], "relaxed_in": "r²SCAN", "before_relaxation": {"source": "a calculated one from the Alexandria database", "space_group": "Pm-3m", "cell": {"a": 4.539}, "sites": [["Sr", "1a", 0, 0, 0], ["Fe", "1b", 0.5, 0.5, 0.5], ["Ga", "3c", 0, 0.5, 0.5]]}}, "values": {"formation_energy_eV_per_atom": -0.28, "energy_above_hull_meV_per_atom": 154, "cohesive_energy_eV_per_atom": 3.28, "band_gap_eV": 0.0, "states_at_fermi_level_per_eV_per_atom": 0.45, "unenhanced_sommerfeld_coefficient_mJ_per_K2_per_mol_of_atoms": 1.07, "density_g_per_cm3": 5.81, "volume_Å3_per_atom": 20.17, "magnetic_order": "antiferromagnetic", "kind_of_order_is_decided_in_this_method": true, "net_moment_μB_per_formula_unit": 0.0, "dimensions_of_bonding": 3, "is_polar": false, "nearest_neighbours_Å": {"Fe–Ga": 2.33, "Sr–Ga": 3.29}, "neighbours": {"Sr": "12 Ga at 3.29 Å [cuboctahedron]", "Fe": "6 Ga at 2.33 Å [octahedron]", "Ga": "2 Fe at 2.33 Å (180° apart), 4 Sr at 3.29 Å and 8 Ga at 3.29 Å"}, "lowest_mixture_of_other_formulas": [{"formula": "SrGa2", "space_group": "P6/mmm", "share_of_atoms": 0.4, "formation_energy_eV_per_atom": -0.602, "structure_is_from": "the Materials Project"}, {"formula": "SrGa4", "space_group": "I4/mmm", "share_of_atoms": 0.333, "formation_energy_eV_per_atom": -0.479, "structure_is_from": "the Materials Project"}, {"formula": "Fe3Ga", "space_group": "Pm-3m", "share_of_atoms": 0.267, "formation_energy_eV_per_atom": -0.126, "structure_is_from": "the Materials Project"}], "energy_above_that_mixture_meV_per_atom": 154}, "notes_on_the_results": {"notes": ["The formation energy is relative to fcc Sr (ferromagnetic in r²SCAN, unlike the real metal; the moments lower that metal by about 8 meV per Sr atom), ferromagnetic bcc Fe and α-Ga."]}, "run_times": {"relaxation_and_ground_state": ["The learned potential PET-OMat, first guess at the structure, which DFT may not use (5 atoms): 7 s on 4 vCPUs (Intel Xeon).", "r²SCAN single point, 17 runs: from 7 s (5 atoms, 500 k-points, light settings) to 16 s (10 atoms, 432 k-points, spin-polarised) on 4 vCPUs (AMD EPYC), summing to 3.1 min.", "r²SCAN relaxation, 3 runs (5 atoms, 500 k-points, spin-polarised): from 14 s (4 steps) to 19 s (6 steps) on 4 vCPUs (AMD EPYC), summing to 48 s.", "r²SCAN relaxation (10 atoms, 6×6×6 k-mesh, spin-polarised, 4 steps): 8 s on 16 vCPUs (AMD EPYC).", "r²SCAN single point with band energies (10 atoms, 432 k-points, bands at 45 k-points, spin-polarised): 10 s on 16 vCPUs (AMD EPYC).", "Together these used 21 vCPU-minutes."]}}